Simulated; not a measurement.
{"series": "Ions by the loss of OiPr from MH3(OiPr), in the gas", "what_changes": "the central atom, M", "about": "These values are gathered from the members' own records, and the series may have further members that aren't given here. A pair of members is compared in the methods that have both. The methods disagree on it if two put it in opposite orders, each by more than any stated margin, and it's otherwise too close to tell if one is within that margin. Signs are counted likewise. A percentage is null where the mean size is within the margin. Agreement between methods doesn't show that they're right.", "quantities": [{"quantity": "the threshold at 0 K of dissociative attachment, with the electron on what is lost, in eV", "methods_and_checks": ["A threshold is the least energy that an electron has to bring for the parts at rest, with no barrier or resonance calculated, and a negative one means that the step gives out energy. Single points in PySCF, in a triple-zeta basis with diffuse functions (quadruple zeta for CCSD(T)), on ωB97X-D3(BJ) structures, with a shared spin–orbit shift and, unless the value is vertical, zero-point energy. A member may never have been made. Each ion has the lowest form that any start reached. Other isomers weren't searched for, and may lie lower. Thresholds of attachment aren't checked against measurements."], "members": [{"member": "e⁻ + SiH3(OiPr) → SiH3 + OiPr⁻", "ωB97M-V": 3.03, "PBE0-D3(BJ)": 2.85, "r²SCAN-D4": 2.74, "B2GP-PLYP-D3(BJ)": 2.99, "CCSD(T)": 2.97}, {"member": "e⁻ + GeH3(OiPr) → GeH3 + OiPr⁻", "ωB97M-V": 1.97, "PBE0-D3(BJ)": 1.93, "r²SCAN-D4": 1.82, "B2GP-PLYP-D3(BJ)": 2.05, "CCSD(T)": 2.02}, {"member": "e⁻ + SnH3(OiPr) → SnH3 + OiPr⁻", "ωB97M-V": 1.57, "PBE0-D3(BJ)": 1.52, "r²SCAN-D4": 1.43, "B2GP-PLYP-D3(BJ)": 1.62, "CCSD(T)": 1.62}], "agreement": {"margin": 0.05, "all methods": {"on_each_member's_sign": {"agree": 3, "disagree": 0}, "on_each_pair's_order": {"agree": 3, "disagree": 0}}, "PBE0-D3(BJ) against ωB97M-V": {"on_each_member's_sign": {"agree": 3, "disagree": 0}, "on_each_pair's_order": {"agree": 3, "disagree": 0}, "mean_difference": -0.09, "mean_absolute_difference_as_percent_of_the_mean_size": 4.1, "mean_absolute_difference_in_changes_between_members_as_percent_of_their_mean_size": 9.6}, "r²SCAN-D4 against ωB97M-V": {"on_each_member's_sign": {"agree": 3, "disagree": 0}, "on_each_pair's_order": {"agree": 3, "disagree": 0}, "mean_difference": -0.193, "mean_absolute_difference_as_percent_of_the_mean_size": 8.8, "mean_absolute_difference_in_changes_between_members_as_percent_of_their_mean_size": 10.3}, "B2GP-PLYP-D3(BJ) against ωB97M-V": {"on_each_member's_sign": {"agree": 3, "disagree": 0}, "on_each_pair's_order": {"agree": 3, "disagree": 0}, "mean_difference": 0.03, "mean_absolute_difference_as_percent_of_the_mean_size": 2.6, "mean_absolute_difference_in_changes_between_members_as_percent_of_their_mean_size": 8.2}, "CCSD(T) against ωB97M-V": {"on_each_member's_sign": {"agree": 3, "disagree": 0}, "on_each_pair's_order": {"agree": 3, "disagree": 0}, "mean_difference": 0.0133, "mean_absolute_difference_as_percent_of_the_mean_size": 2.4, "mean_absolute_difference_in_changes_between_members_as_percent_of_their_mean_size": 7.5}}}, {"quantity": "the threshold at 0 K of dissociative ionisation, in eV", "methods_and_checks": ["A threshold is the least energy that an electron has to bring for the parts at rest, with no barrier or resonance calculated, and a negative one means that the step gives out energy. Single points in PySCF, in a triple-zeta basis with diffuse functions (quadruple zeta for CCSD(T)), on ωB97X-D3(BJ) structures, with a shared spin–orbit shift and, unless the value is vertical, zero-point energy. A member may never have been made. Each ion has the lowest form that any start reached. Other isomers weren't searched for, and may lie lower. The check that follows covers only the members that are marked as within it. On 16 measured thresholds of dissociative ionisation (of halomethanes, three hydrides and three carbonyls), ωB97M-V is off by a mean of 0.25 eV (2.1%), which passes the limit of 3% that was set beforehand, as do its trends."], "members": [{"member": "e⁻ + SiH3(OiPr) → SiH3⁺ + OiPr + 2 e⁻", "ωB97M-V": 12.73, "PBE0-D3(BJ)": 12.7, "r²SCAN-D4": 12.75, "B2GP-PLYP-D3(BJ)": 12.78, "CCSD(T)": 12.9}, {"member": "e⁻ + GeH3(OiPr) → GeH3⁺ + OiPr + 2 e⁻", "ωB97M-V": 11.6, "PBE0-D3(BJ)": 11.57, "r²SCAN-D4": 11.65, "B2GP-PLYP-D3(BJ)": 11.73, "CCSD(T)": 11.82}, {"member": "e⁻ + SnH3(OiPr) → SnH3⁺ + OiPr + 2 e⁻", "ωB97M-V": 10.86, "PBE0-D3(BJ)": 10.78, "r²SCAN-D4": 10.85, "B2GP-PLYP-D3(BJ)": 10.96, "CCSD(T)": 11.07}], "agreement": {"margin": 0.05, "all methods": {"on_each_member's_sign": {"agree": 3, "disagree": 0}, "on_each_pair's_order": {"agree": 3, "disagree": 0}}, "PBE0-D3(BJ) against ωB97M-V": {"on_each_member's_sign": {"agree": 3, "disagree": 0}, "on_each_pair's_order": {"agree": 3, "disagree": 0}, "mean_difference": -0.0467, "mean_absolute_difference_as_percent_of_the_mean_size": 0.4, "mean_absolute_difference_in_changes_between_members_as_percent_of_their_mean_size": 2.7}, "r²SCAN-D4 against ωB97M-V": {"on_each_member's_sign": {"agree": 3, "disagree": 0}, "on_each_pair's_order": {"agree": 3, "disagree": 0}, "mean_difference": 0.02, "mean_absolute_difference_as_percent_of_the_mean_size": 0.2, "mean_absolute_difference_in_changes_between_members_as_percent_of_their_mean_size": 3.2}, "B2GP-PLYP-D3(BJ) against ωB97M-V": {"on_each_member's_sign": {"agree": 3, "disagree": 0}, "on_each_pair's_order": {"agree": 3, "disagree": 0}, "mean_difference": 0.0933, "mean_absolute_difference_as_percent_of_the_mean_size": 0.8, "mean_absolute_difference_in_changes_between_members_as_percent_of_their_mean_size": 4.3}, "CCSD(T) against ωB97M-V": {"on_each_member's_sign": {"agree": 3, "disagree": 0}, "on_each_pair's_order": {"agree": 3, "disagree": 0}, "mean_difference": 0.2, "mean_absolute_difference_as_percent_of_the_mean_size": 1.7, "mean_absolute_difference_in_changes_between_members_as_percent_of_their_mean_size": 2.7}}}, {"quantity": "the threshold at 0 K of dissociative attachment, with the electron on what remains, in eV", "methods_and_checks": ["A threshold is the least energy that an electron has to bring for the parts at rest, with no barrier or resonance calculated, and a negative one means that the step gives out energy. Single points in PySCF, in a triple-zeta basis with diffuse functions (quadruple zeta for CCSD(T)), on ωB97X-D3(BJ) structures, with a shared spin–orbit shift and, unless the value is vertical, zero-point energy. A member may never have been made. Each ion has the lowest form that any start reached. Other isomers weren't searched for, and may lie lower. Thresholds of attachment aren't checked against measurements."], "members": [{"member": "e⁻ + SiH3(OiPr) → SiH3⁻ + OiPr", "ωB97M-V": 3.31, "PBE0-D3(BJ)": 3.16, "r²SCAN-D4": 3.14, "B2GP-PLYP-D3(BJ)": 3.52, "CCSD(T)": 3.43}, {"member": "e⁻ + GeH3(OiPr) → GeH3⁻ + OiPr", "ωB97M-V": 2.07, "PBE0-D3(BJ)": 1.98, "r²SCAN-D4": 1.92, "B2GP-PLYP-D3(BJ)": 2.3, "CCSD(T)": 2.24}, {"member": "e⁻ + SnH3(OiPr) → SnH3⁻ + OiPr", "ωB97M-V": 1.44, "PBE0-D3(BJ)": 1.32, "r²SCAN-D4": 1.26, "B2GP-PLYP-D3(BJ)": 1.58, "CCSD(T)": 1.56}], "agreement": {"margin": 0.05, "all methods": {"on_each_member's_sign": {"agree": 3, "disagree": 0}, "on_each_pair's_order": {"agree": 3, "disagree": 0}}, "PBE0-D3(BJ) against ωB97M-V": {"on_each_member's_sign": {"agree": 3, "disagree": 0}, "on_each_pair's_order": {"agree": 3, "disagree": 0}, "mean_difference": -0.12, "mean_absolute_difference_as_percent_of_the_mean_size": 5.3, "mean_absolute_difference_in_changes_between_members_as_percent_of_their_mean_size": 3.2}, "r²SCAN-D4 against ωB97M-V": {"on_each_member's_sign": {"agree": 3, "disagree": 0}, "on_each_pair's_order": {"agree": 3, "disagree": 0}, "mean_difference": -0.167, "mean_absolute_difference_as_percent_of_the_mean_size": 7.3, "mean_absolute_difference_in_changes_between_members_as_percent_of_their_mean_size": 1.6}, "B2GP-PLYP-D3(BJ) against ωB97M-V": {"on_each_member's_sign": {"agree": 3, "disagree": 0}, "on_each_pair's_order": {"agree": 3, "disagree": 0}, "mean_difference": 0.193, "mean_absolute_difference_as_percent_of_the_mean_size": 8.5, "mean_absolute_difference_in_changes_between_members_as_percent_of_their_mean_size": 4.8}, "CCSD(T) against ωB97M-V": {"on_each_member's_sign": {"agree": 3, "disagree": 0}, "on_each_pair's_order": {"agree": 3, "disagree": 0}, "mean_difference": 0.137, "mean_absolute_difference_as_percent_of_the_mean_size": 6.0, "mean_absolute_difference_in_changes_between_members_as_percent_of_their_mean_size": 2.7}}}]}